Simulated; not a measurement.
{"material": "HfO2 with Sn on 3.12% of the cation sites and uncompensated vacancies on 1.56% of the O sites, stress-free", "wanted": "its permittivity, stiffness and piezoelectric constants", "series": ["HfO2 with 1 Sn on cation sites and n uncompensated anion vacancies, in a cell of 32 formula units, stress-free: the number n changes", "HfO2 with 1 X on cation sites and 1 uncompensated anion vacancy, in a cell of 32 formula units, stress-free: the element X changes", "HfO2 with n Sn on cation sites and 1 uncompensated anion vacancy, in a cell of 32 formula units, stress-free: the number n changes"], "method": "Plane-wave PAW DFT in our DFT code, at 0 K, in a neutral periodic cell of 32 formula units, Hf31SnO63, with a smooth cutoff centred at 570 eV (510 in HSE06). Structures were searched with the learned potential PET-MAD, and relaxed on the forces of r²SCAN+rVV10. The cations are in one fixed quasi-random arrangement. Vacancies and guest anions are on the lowest sites that a search of each stress-free phase found. The search for the tetragonal phase leans against forms in which Hf and Zr lose their eighth bond, so such a form can lie lower. The cell's edges are relaxed and its angles held, but for the monoclinic one. Values in r²SCAN, PBEsol, LDA and HSE06 are each relaxed again in that functional, on its own lattice. Gaps are between the last filled and the first empty level on four k-points that include Γ, after a search for lower electronic states. Optical permittivities and Born charges are by perturbation theory, on k-points that our DFT code refines. The ions' harmonic response, the stiffness and the Berry phases are by finite differences on the k-point (¼, ¼, ¼), and in HSE06 on those four points.", "definitions": "Permittivities are relative and at fixed strain, stiffnesses are at fixed field, and piezoelectric constants are the proper ones. All are those of one domain, with no part from moving walls, hopping defects or a change of phase. Axes 1, 2 and 3 are x, y and z, which lie along or near each cell's a, b and c. In the polar phase a is the long axis, and c points along the polarisation as counted from the fluorite structure. The tetragonal phase has a cell like the fluorite's, and its fourfold axis is that of its largest shift, which is usually a. d33f is along c, with the plane across it clamped. A mean is a third of the trace. The effective polar frequency is that at which one vibration with all the Born charges' strength would give the ions' part of the permittivity. The shifts are means along axis 3, for a field or a strain along it, and linearity is tested only there. Coordinations are Hoppe's effective ones.", "known_errors": ["Mean errors of r²SCAN+rVV10 against measurements at room temperature, with marks that were set beforehand: monoclinic and polar fluorites' static permittivity, 17% on 4 values (mark 25%); bulk yttria-stabilised zirconia's static permittivity, 21% on 4 values (mark 20%) and 44% on 1 change with doping, which misses; doped tetragonal and cubic films' static permittivity, 41% on 6 values (mark 25%), which misses; yttria-stabilised zirconia's optical permittivity, 9% on 1 value (mark 10%).", "For HfO2 and its alloys alone, the sizes were off by these amounts: static permittivity −31 to +145% (8 values).", "For ZrO2 and its alloys alone, the sizes were off by these amounts: static permittivity −11 to +27% (6 values); optical permittivity +9% (1 value).", "Laboratories differ by up to about half on these permittivities. Stiffnesses, piezoelectric constants, strained films and uncompensated vacancies weren't checked against measurements.", "Against denser k-meshes, in one or two doped cells, the semilocal permittivities, stiffnesses and e33 moved by 0.2% at most, and the shears' e by under 2%, but the one k-point splits tetragonal HfO2's two equal principal values by up to 6%.", "In 16 polar cells VASP, along our DFT code's patterns of shifts, differed on average by 2.9% in the ions' part of ε33, 3.7% in e33 and 0.6% in C33.", "In 3 doped hafnias, the standard deviation between two or three quasi-random arrangements was 0 to 2% in the monoclinic phase's mean static permittivity, 1 to 5% in the polar one's, 18 to 39% in the tetragonal one's and 7 to 43% in e33.", "In 5 doped zirconias, the standard deviation between two or three quasi-random arrangements was 0 to 1% in the monoclinic phase's mean static permittivity, 1 to 10% in the polar one's, 2 to 7% in the tetragonal one's and 3 to 32% in e33."], "doubts": ["Some of these results are doubtful; see the notes after them."], "phases": {"polar orthorhombic (Pca2₁)": {"mean_static_permittivity": {"r²SCAN+rVV10": 21.5, "r²SCAN": 22.2, "PBEsol": 22.9, "LDA": 21.7, "HSE06": 21.4}, "static_permittivity_11_22_33": {"r²SCAN+rVV10": [19.3, 23.0, 22.3], "r²SCAN": [19.7, 23.8, 23.0], "PBEsol": [20.6, 24.8, 23.3], "LDA": [19.6, 23.6, 22.0], "HSE06": [19.1, 22.8, 22.3]}, "mean_optical_permittivity": {"r²SCAN+rVV10": 4.83, "r²SCAN": 4.8, "PBEsol": 5.25, "LDA": 5.27, "HSE06": 4.5}, "e33_C_per_m2": {"r²SCAN+rVV10": -1.31, "r²SCAN": -1.17, "PBEsol": -1.24, "LDA": -1.39, "HSE06": -1.18}, "e31_C_per_m2": {"r²SCAN+rVV10": -1.64, "r²SCAN": -1.89, "PBEsol": -1.59, "LDA": -1.32, "HSE06": -1.89}, "e32_C_per_m2": {"r²SCAN+rVV10": -1.56, "r²SCAN": -1.54, "PBEsol": -1.5, "LDA": -1.47, "HSE06": -1.48}, "e15_C_per_m2": {"r²SCAN+rVV10": -0.27, "r²SCAN": -0.33, "PBEsol": -0.26, "LDA": -0.19, "HSE06": -0.35}, "e24_C_per_m2": {"r²SCAN+rVV10": 0.62, "r²SCAN": 0.62, "PBEsol": 0.67, "LDA": 0.7, "HSE06": 0.53}, "d33_pm_per_V": {"r²SCAN+rVV10": -1.8, "r²SCAN": -1.3, "PBEsol": -1.7, "LDA": -2.3, "HSE06": -1.3}, "d31_pm_per_V": {"r²SCAN+rVV10": -2.9, "r²SCAN": -4.0, "PBEsol": -2.9, "LDA": -1.7, "HSE06": -4.2}, "d32_pm_per_V": {"r²SCAN+rVV10": -2.3, "r²SCAN": -2.2, "PBEsol": -2.4, "LDA": -2.3, "HSE06": -1.9}, "d15_pm_per_V": {"r²SCAN+rVV10": -2.9, "r²SCAN": -3.9, "PBEsol": -3.0, "LDA": -2.0, "HSE06": -4.2}, "d24_pm_per_V": {"r²SCAN+rVV10": 6.7, "r²SCAN": 6.7, "PBEsol": 7.8, "LDA": 7.7, "HSE06": 5.7}, "d33f_pm_per_V": {"r²SCAN+rVV10": -3.34, "r²SCAN": -2.99, "PBEsol": -3.33, "LDA": -3.59, "HSE06": -2.98}, "C11_C22_C33_GPa": {"r²SCAN+rVV10": [388, 392, 390], "r²SCAN": [366, 391, 391], "PBEsol": [371, 373, 371], "LDA": [408, 391, 385], "HSE06": [359, 397, 394]}, "C23_C13_C12_GPa": {"r²SCAN+rVV10": [126, 109, 143], "r²SCAN": [125, 101, 133], "PBEsol": [122, 108, 139], "LDA": [130, 123, 157], "HSE06": [124, 96, 130]}, "C44_C55_C66_GPa": {"r²SCAN+rVV10": [93, 93, 130], "r²SCAN": [91, 86, 125], "PBEsol": [86, 86, 122], "LDA": [91, 95, 132], "HSE06": [94, 84, 124]}, "Hill_bulk_and_shear_moduli_GPa": {"r²SCAN+rVV10": [214, 114], "r²SCAN": [207, 111], "PBEsol": [206, 107], "LDA": [222, 114], "HSE06": [205, 111]}, "gap_eV": {"r²SCAN+rVV10": 3.2, "r²SCAN": 3.2, "PBEsol": 2.76, "LDA": 2.74, "HSE06": 3.84}, "lattice_constants_A": {"r²SCAN+rVV10": [5.241, 5.009, 5.053], "r²SCAN": [5.258, 5.023, 5.069], "PBEsol": [5.239, 5.011, 5.053], "LDA": [5.191, 4.969, 5.008], "HSE06": [5.257, 5.028, 5.072]}, "what_explains_them_in_r²SCAN+rVV10": {"volume_per_cation_site_A3": 33.17, "density_g_per_cm3": 10.419, "by_element": {"Sn": {"coordination": 5.4, "bond_A": 2.284, "bader_charge_e": 1.46, "mean_born_charge_e": 3.45, "shift_against_O_pm_per_MV_per_cm": 0.72, "shift_against_O_pm_per_percent_of_strain": -2.34}, "Hf": {"coordination": 6.7, "bond_A": 2.128, "bader_charge_e": 2.73, "mean_born_charge_e": 5.21, "shift_against_O_pm_per_MV_per_cm": 0.7, "shift_against_O_pm_per_percent_of_strain": -0.97}, "O": {"coordination": 3.4, "bond_A": 2.13, "bader_charge_e": -1.37, "mean_born_charge_e": -2.62}}, "largest_shear_stress_that_the_held_shape_leaves_GPa": 0.5, "anions'_mean_polar_shift_A": 0.281, "vacancies'_and_guest_anions'_sites": [{"what": "anion vacancy", "bonded_sites": ["Hf", "Hf", "Sn"], "nearest_dopant_A": 2.0}], "effective_polar_frequency_per_cm": 307, "ions'_part_of_the_permittivity_33": {"linear": 17.5, "between fields of ±1 MV/cm": 17.5}, "with_the_ions_clamped": {"e33_C_per_m2": 0.64, "C33_GPa": 443}, "ions'_part_of_e33_C_per_m2": {"linear": -1.94, "between strains of ±0.5%": -1.95}}}, "tetragonal (P4₂/nmc)": {"mean_static_permittivity": {"r²SCAN+rVV10": 99.0, "PBEsol": 115.1, "LDA": 58.3}, "static_permittivity's_principal_values": {"r²SCAN+rVV10": [18.2, 88.4, 190.4], "PBEsol": [19.6, 86.0, 239.8], "LDA": [19.3, 76.1, 79.4]}, "mean_optical_permittivity": {"r²SCAN+rVV10": 4.83, "PBEsol": 5.26, "LDA": 5.31}, "gap_eV": {"r²SCAN+rVV10": 3.65, "PBEsol": 3.18, "LDA": 3.06}, "lattice_constants_A": {"r²SCAN+rVV10": [5.185, 5.052, 5.052], "PBEsol": [5.178, 5.052, 5.052], "LDA": [5.109, 5.008, 5.008]}, "share_of_Hf_and_Zr_with_eight_bonds_of_those_that_vacancies_allow": {"r²SCAN+rVV10": 1.0, "PBEsol": 0.96, "LDA": 1.0}, "no_value": {"r²SCAN+rVV10": "It's unstable against some strain, so nothing that rests on its stiffness is given.", "r²SCAN": "It relaxed to a structure nearer to the polar phase. It ended 0.07 Å rms from the pure polar phase, with 0 atoms over 0.7 Å from its sites, and 6% of the way to the antipolar phase.", "HSE06": "It relaxed to a structure nearer to the polar phase. It ended 0.08 Å rms from the pure polar phase, with 0 atoms over 0.7 Å from its sites, and 7% of the way to the antipolar phase."}, "what_explains_them_in_r²SCAN+rVV10": {"volume_per_cation_site_A3": 33.08, "density_g_per_cm3": 10.446, "by_element": {"Sn": {"coordination": 4.0, "bond_A": 2.173, "bader_charge_e": 1.44, "mean_born_charge_e": 3.15, "shift_against_O_pm_per_MV_per_cm": 5.51}, "Hf": {"coordination": 6.4, "bond_A": 2.129, "bader_charge_e": 2.73, "mean_born_charge_e": 5.27, "shift_against_O_pm_per_MV_per_cm": 15.65}, "O": {"coordination": 3.2, "bond_A": 2.131, "bader_charge_e": -1.37, "mean_born_charge_e": -2.64}}, "anions'_mean_tetragonal_shift_along_a_b_c_A": [0.28, 0.02, 0.02], "vacancies'_and_guest_anions'_sites": [{"what": "anion vacancy", "bonded_sites": ["Hf", "Hf", "Hf", "Sn"], "nearest_dopant_A": 2.1}], "effective_polar_frequency_per_cm": 129, "ions'_part_of_the_permittivity_33": {"linear": 136.3, "between fields of ±1 MV/cm": 353.0}}}, "monoclinic (P2₁/c)": {"mean_static_permittivity": {"r²SCAN+rVV10": 18.1, "r²SCAN": 18.4, "PBEsol": 19.0, "LDA": 18.2, "HSE06": 17.7}, "static_permittivity's_principal_values": {"r²SCAN+rVV10": [14.9, 19.0, 20.4], "r²SCAN": [15.2, 19.2, 20.6], "PBEsol": [15.7, 19.8, 21.5], "LDA": [14.9, 19.0, 20.7], "HSE06": [15.0, 18.3, 19.8]}, "mean_optical_permittivity": {"r²SCAN+rVV10": 4.7, "r²SCAN": 4.66, "PBEsol": 5.09, "LDA": 5.12, "HSE06": 4.37}, "Hill_bulk_and_shear_moduli_GPa": {"r²SCAN+rVV10": [176, 97]}, "gap_eV": {"r²SCAN+rVV10": 3.08, "r²SCAN": 3.03, "PBEsol": 2.58, "LDA": 2.58, "HSE06": 3.65}, "lattice_constants_A": {"r²SCAN+rVV10": [5.255, 5.076, 5.19], "r²SCAN": [5.293, 5.102, 5.188], "PBEsol": [5.269, 5.085, 5.186], "LDA": [5.213, 5.037, 5.149], "HSE06": [5.303, 5.117, 5.181]}, "what_explains_them_in_r²SCAN+rVV10": {"angles_deg": [90.0, 90.0, 98.9], "volume_per_cation_site_A3": 34.18, "density_g_per_cm3": 10.11, "by_element": {"Sn": {"coordination": 4.9, "bond_A": 2.246, "bader_charge_e": 1.48, "mean_born_charge_e": 3.42, "shift_against_O_pm_per_MV_per_cm": 1.7}, "Hf": {"coordination": 6.7, "bond_A": 2.124, "bader_charge_e": 2.72, "mean_born_charge_e": 5.16, "shift_against_O_pm_per_MV_per_cm": 0.51}, "O": {"coordination": 3.4, "bond_A": 2.126, "bader_charge_e": -1.36, "mean_born_charge_e": -2.59}}, "vacancies'_and_guest_anions'_sites": [{"what": "anion vacancy", "bonded_sites": ["Hf", "Hf", "Sn"], "nearest_dopant_A": 2.1}], "effective_polar_frequency_per_cm": 338, "ions'_part_of_the_permittivity_33": {"linear": 14.3, "between fields of ±1 MV/cm": 14.3}}}}, "changes": {"from": "HfO2 with Sn on 3.12% of the cation sites, stress-free", "the polar phase's mean static permittivity": {"r²SCAN+rVV10": 0.6, "r²SCAN": 0.6, "PBEsol": 0.7, "LDA": 0.7, "HSE06": 0.5, "methods_agree_on_the_sign": "yes"}, "the polar phase's e33, in C/m²": {"r²SCAN+rVV10": 0.18, "r²SCAN": 0.25, "PBEsol": 0.19, "LDA": 0.14, "HSE06": 0.32, "methods_agree_on_the_sign": "yes"}, "the polar phase's d33 with its plane clamped, in pm/V": {"r²SCAN+rVV10": 0.35, "r²SCAN": 0.54, "PBEsol": 0.36, "LDA": 0.21, "HSE06": 0.72, "methods_agree_on_the_sign": "yes"}, "the tetragonal phase's mean static permittivity": {"r²SCAN+rVV10": 10.8, "PBEsol": 24.5, "LDA": -1.4, "methods_agree_on_the_sign": "no"}, "the monoclinic phase's mean static permittivity": {"r²SCAN+rVV10": 0.9, "r²SCAN": 0.8, "PBEsol": 0.8, "LDA": 0.8, "HSE06": 0.7, "methods_agree_on_the_sign": "yes"}}, "r²SCAN+rVV10_structure_of_the_polar_phase": {"cell_A": [[10.482, 0.0, 0.0], [0.0, 10.019, 0.0], [0.0, 0.0, 10.106]], "fractional_positions": {"Sn": "0.9941 0.0191 0.9994", "Hf": "0.9813 0.9891 0.5020; 0.0143 0.7615 0.7557; 0.0164 0.7583 0.2487; 0.9827 0.4865 0.9987; 0.9829 0.4949 0.5006; 0.0160 0.2609 0.7445; 0.0109 0.2609 0.2614; 0.7660 0.9899 0.7508; 0.7672 0.9886 0.2488; 0.7386 0.7612 0.0014; 0.7326 0.7589 0.5010; 0.7655 0.4908 0.7497; 0.7656 0.4912 0.2493; 0.7303 0.2576 0.9989; 0.7311 0.2563 0.4991; 0.4838 0.9888 0.0004; 0.4821 0.9886 0.5002; 0.5169 0.7580 0.7510; 0.5165 0.7570 0.2503; 0.4863 0.4923 0.0003; 0.4827 0.4906 0.4984; 0.5163 0.2575 0.7479; 0.5155 0.2567 0.2499; 0.2652 0.9876 0.7523; 0.2653 0.9871 0.2522; 0.2349 0.7560 0.0010; 0.2308 0.7577 0.5018; 0.2658 0.4932 0.7477; 0.2642 0.4886 0.2473; 0.2443 0.2583 0.9908; 0.2338 0.2562 0.4983", "O": "0.8688 0.8584 0.8767; 0.8805 0.8522 0.6267; 0.8667 0.8531 0.3770; 0.8838 0.8522 0.1269; 0.9333 0.5879 0.8207; 0.8145 0.5886 0.5686; 0.9330 0.5868 0.3189; 0.8158 0.5857 0.0682; 0.8662 0.3516 0.8741; 0.8822 0.3558 0.6235; 0.8656 0.3535 0.3756; 0.8855 0.3482 0.1247; 0.9326 0.0907 0.8025; 0.8122 0.0863 0.5648; 0.9331 0.0873 0.3183; 0.8053 0.0890 0.0681; 0.6172 0.8948 0.8766; 0.6309 0.8946 0.6257; 0.6161 0.8934 0.3754; 0.6334 0.8932 0.1257; 0.6852 0.6614 0.8181; 0.5645 0.6597 0.5686; 0.6833 0.6585 0.3197; 0.5675 0.6598 0.0692; 0.6159 0.3953 0.8734; 0.6324 0.3940 0.6242; 0.6156 0.3937 0.3744; 0.6336 0.3937 0.1247; 0.6814 0.1599 0.8175; 0.5635 0.1595 0.5678; 0.6827 0.1594 0.3176; 0.5597 0.1612 0.0674; 0.3687 0.8527 0.8763; 0.3811 0.8536 0.6268; 0.3663 0.8512 0.3764; 0.3873 0.8545 0.1254; 0.4337 0.5890 0.8192; 0.3159 0.5889 0.5690; 0.4322 0.5857 0.3159; 0.3153 0.5842 0.0685; 0.3686 0.3556 0.8721; 0.3825 0.3536 0.6228; 0.3642 0.3533 0.3723; 0.3850 0.3533 0.1221; 0.4306 0.0904 0.8212; 0.3137 0.0869 0.5684; 0.4327 0.0876 0.3191; 0.3062 0.0856 0.0677; 0.1200 0.8930 0.8793; 0.1297 0.8958 0.6282; 0.1156 0.8936 0.3787; 0.1448 0.8760 0.1352; 0.1826 0.6600 0.8186; 0.0645 0.6609 0.5729; 0.1828 0.6545 0.3250; 0.0697 0.6476 0.0739; 0.1184 0.3940 0.8743; 0.1339 0.3950 0.6230; 0.1149 0.3950 0.3747; 0.1321 0.3670 0.1225; 0.1823 0.1599 0.8171; 0.0635 0.1631 0.5622; 0.1800 0.1581 0.3148"}}, "notes_on_the_results": {"doubts": ["In r²SCAN+rVV10 the tetragonal cell would deform if it were wholly free, so its permittivity is only that of a held cell. The other methods weren't tested for that.", "The tetragonal phase's ions don't respond linearly to fields of ±1 MV/cm in r²SCAN+rVV10, so its linear values may hold only for much smaller ones.", "The methods disagree widely on the tetragonal phase's mean static permittivity: from 58.3 to 115.1."]}, "run_times": ["one phase's search with PET-MAD, and its r²SCAN+rVV10 relaxations in our DFT code, 3 runs (96 atoms): 225 to 819 s each on 4 vCPUs (AMD EPYC).", "one phase's search with PET-MAD, and its r²SCAN+rVV10 relaxations in our DFT code, 3 runs (96 atoms): 168 to 518 s each on 8 vCPUs (AMD EPYC).", "r²SCAN+rVV10 single points in our DFT code with a vacancy on each distinct site, and relaxations with steps from PET-MAD, 3 runs (95 atoms): 1,125 to 2,107 s each on 8 vCPUs (AMD EPYC).", "r²SCAN+rVV10 relaxations and responses to fields and strains, for 3 phases, in our DFT code (95 atoms): 3,232 s on 16 vCPUs (AMD EPYC).", "the phases relaxed again in r²SCAN, in our DFT code, with steps from PET-MAD (95 atoms): 206 s on 8 vCPUs (AMD EPYC).", "r²SCAN relaxations and responses to fields and strains, for 3 phases, in our DFT code (95 atoms): 1,516 s on 16 vCPUs (AMD EPYC).", "the phases relaxed again in PBEsol, in our DFT code, with steps from PET-MAD (95 atoms): 195 s on 8 vCPUs (AMD EPYC).", "PBEsol relaxations and responses to fields and strains, for 3 phases, in our DFT code (95 atoms): 1,219 s on 16 vCPUs (AMD EPYC).", "the phases relaxed again in LDA, in our DFT code, with steps from PET-MAD (95 atoms): 200 s on 8 vCPUs (AMD EPYC).", "LDA relaxations and responses to fields and strains, for 3 phases, in our DFT code (95 atoms): 1,199 s on 16 vCPUs (AMD EPYC).", "HSE06 relaxations and responses to fields and strains, for 3 phases, in our DFT code (95 atoms): 519 s on one H200."]}